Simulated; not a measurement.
{"formula": "Hf3Ir2CuAl3", "space_group": "P-62m", "property": "orbital make-up of the electronic states", "method": {"name": "r²SCAN, with Löwdin's projections of the states", "program": "our DFT code", "known_error": "In our tests on 61 crystals, our DFT code and VASP agreed within 0.05 eV on a centre and 1 point on a share nine times in ten, but another choice of orbitals often changes a share by 10 to 60% of itself, and typically moves a centre by 0.1 eV, or by 0.3 for an early metal's d and 0.7 for a metal's p."}, "notes": ["Our DFT code projects the states on free atoms' orbitals, made orthogonal by Löwdin's method, and our own script averages over energy, so counts and shares are approximate.", "A shell's centre is the mean energy of the middle 80% of its filled states, over all its element's atoms, and its marks are the means around their 10% and 90% points. Its count includes its share of the bonds, so a formally empty shell has one too.", "Energies are from the Fermi level, and states are counted down to −12 eV, or −17 for Hf 5d and Al 3p. A shell may have gaps between its marks, so its centre is a mean and needn't be a level. Weight in a distant band can pull a mark far out, and the centre too.", "Densities of states are of both spins, and are converged to about 5%, except beside narrow peaks and in dips. Those at the Fermi level are averaged over about 0.1 eV, so beside a steep edge they take in its tail.", "The rest of the states lies in shells that aren't named, such as most elements' outer s, or in no orbital, as between the atoms. Most metals' empty p shells aren't projected on, so their neighbours' counts and shares take in part of that weight.", "These states are calculated without spin–orbit coupling, which would split Hf 5d and Ir 5d."], "structure": {"cell": {"a": 7.184, "c": 3.362}, "sites": [["Hf", "3f", 0.4001, 0, 0], ["Ir", "2d", "1/3", "2/3", 0.5], ["Cu", "1a", 0, 0, 0], ["Al", "3g", 0.7428, 0, 0.5]], "relaxed_in": "r²SCAN", "starting_structure": "a calculated one from the Open Quantum Materials Database"}, "values": {"filled_shells": {"Hf 5d": {"electrons_per_atom": 3.0, "centre_eV": -3.07, "lower_mark_eV": -5.9, "upper_mark_eV": -0.7}, "Ir 5d": {"electrons_per_atom": 8.0, "centre_eV": -3.42, "lower_mark_eV": -4.9, "upper_mark_eV": -1.6}, "Cu 3d": {"electrons_per_atom": 9.7, "centre_eV": -4.25, "lower_mark_eV": -5.0, "upper_mark_eV": -3.4}, "Al 3p": {"electrons_per_atom": 2.4, "centre_eV": -3.5, "lower_mark_eV": -7.1, "upper_mark_eV": -0.8}}, "states_at_the_fermi_level_per_eV_per_atom": 0.22, "mean_states_per_eV_per_atom_in_ranges_from_the_fermi_level": {"−1.5 to 0 eV": 0.5, "−0.3 to 0 eV": 0.36, "0 to 0.3 eV": 0.22, "0 to 1.5 eV": 0.45}, "shares_at_the_fermi_level_percent": {"Hf 5d": 35, "Ir 5d": 32, "Al 3p": 15, "Cu 3d": 2, "the rest": 15}, "states_at_the_fermi_level_per_eV_per_atom_of_its_element": {"Hf 5d": 0.23, "Ir 5d": 0.32, "Cu 3d": 0.039, "Al 3p": 0.098}}, "ground_state": {"method": "r²SCAN", "program": "our DFT code", "energy_above_hull_meV_per_atom": 11, "magnetic_order": "none"}, "notes_on_the_results": {"notes": ["Within 1.5 eV of the Fermi level the density of states, per eV and atom and averaged over about 0.1 eV, is highest (0.66) at −1.35 eV. Within 1.5 eV of the Fermi level it is lowest (0.20) at +0.10 eV."]}, "run_times": {"this_property": ["Our DFT code, r²SCAN single point with density of states (9 atoms, 396 k-points, 2,420-point k-mesh for the density of states): 30 s on 16 vCPUs (AMD EPYC)."]}}